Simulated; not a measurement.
{"formula": "KNa2POS3", "space_group": "Cm", "property": "effective masses", "method": {"name": "r²SCAN without spin–orbit coupling or phonons, as the bare bands' conductivity masses, averaged over each edge's carriers at 300 K", "program": "The DFT code and BoltzTraP2 26.3.1", "known_error": "In our tests against HSE06 with spin–orbit coupling, r²SCAN's mean masses were 8% off for the electrons of 12 semiconductors and 13% off for the holes of nine, which were mostly too light."}, "notes": ["A carrier's mass is the harmonic mean over directions.", "The distance to the next band is the least at one k-point, among the states within 0.1 eV of the edge.", "Coordinates of k are in the reciprocal axes of the conventional cell.", "The remaining notes are on the crystal's structure and ground state.", "The gap in r²SCAN is typically 20 to 30% too narrow, by our tests."], "caution": "Some of these results are doubtful; see the notes after them.", "values": {"electron_mass_mₑ": 1.6, "electron_masses_by_direction_mₑ": {"at 2° from the normal to the bc plane": 0.85, "along b": 1.8, "at 2° from c": 7.8}, "electron_density_of_states_mass_mₑ": 3.0, "effective_density_of_conduction_states_at_300_K_per_cm3": 1.3e+20, "conduction_bottom_at": "zone-boundary point k = (1, 0, −0.5)", "distance_to_the_next_conduction_band_eV": 0.99, "hole_mass_mₑ": 1.4, "hole_masses_by_direction_mₑ": {"at 5° from the normal to the bc plane": 0.81, "along b": 1.4, "at 5° from c": 7.0}, "hole_density_of_states_mass_mₑ": 1.9, "effective_density_of_valence_states_at_300_K_per_cm3": 6.6e+19, "valence_top_at": "zone-boundary point k = (1, 0, −0.5)", "distance_to_the_next_valence_band_eV": 0.41}, "structure": {"cell": {"a": 7.748, "b": 9.557, "c": 5.748, "beta": 124.32}, "sites": [["K", "2a", 0, 0, 0], ["Na", "4b", 0.0228, 0.2825, 0.4739], ["P", "2a", 0.4754, 0, 0.012], ["O", "2a", 0.4546, 0, 0.2615], ["S", "2a", 0.1872, 0, 0.6372], ["S", "4b", 0.1339, 0.3234, 0.028]], "relaxed_in": "r²SCAN", "starting_structure": "a calculated one from the Open Quantum Materials Database"}, "ground_state": {"method": "r²SCAN", "program": "dft", "energy_above_hull_meV_per_atom": 26, "magnetic_order": "none"}, "notes_on_the_results": {"notes": ["HSE06 puts the conduction bottom at Γ, so the electrons' masses may differ from these."]}, "run_times": {"this_property": ["r²SCAN single point with band energies (8 atoms, 60 k-points, bands at 100 k-points): 22 s on 4 vCPUs (Intel Xeon).", "r²SCAN single point with band energies, 4 runs (8 atoms, 60 k-points): from 7 s (bands at 273 k-points) to 18 s (bands at 320 k-points) on 16 vCPUs, summing to 57 s.", "BoltzTraP2, band interpolation and Boltzmann transport (8 atoms, 3 bands, 608 irreducible k-points): 6 s on 4 vCPUs (AMD EPYC).", "Together these used 17 vCPU-minutes."]}}